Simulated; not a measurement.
{"formula": "CdSb", "space_group": "Pbca", "property": "the elastic constants, and the bulk, shear and Young's moduli", "method": {"name": "small strains, starting from the crystal as relaxed in SCAN", "program": "VASP 6.6.1", "run_in": "SCAN", "as_run": ["VASP strained the relaxed crystal, in SCAN."], "in_general": "The cell is strained slightly along each independent direction, its atoms are relaxed, and the elastic constants are read from the stresses, in the ground state's own method and magnetic order. The moduli are Hill's means for a dense polycrystal at 0 K. They say how a perfect crystal gives at first, and nothing of when it yields or breaks. Our DFT code, VASP or ABINIT gives the forces and stresses, and our own scripts fit the constants to them. Outside our DFT code they also relax the atoms, and they correct VASP's stress for its cutoff."}, "notes": ["VASP strained the relaxed crystal, in SCAN."], "values": {"bulk_modulus_in_GPa": 47, "shear_modulus_in_GPa": 21, "Young's_modulus_in_GPa": 54}, "structure": {"cell": {"a": 6.497, "b": 8.227, "c": 8.583}, "sites": [["Cd", "8c", 0.047, 0.1184, 0.1334], ["Sb", "8c", 0.1391, 0.5758, 0.8965]], "relaxed_in": "SCAN", "starting_structure": "a measured one from the Crystallography Open Database"}, "notes_on_the_results": {"notes": ["Elastic constants in GPa (atoms relaxed under strains of about 1%, x along a and y in the plane of a and b): C₁₁ = 67.7, C₁₂ = 35.9, C₁₃ = 29.8, C₂₂ = 83.7, C₂₃ = 31.6, C₃₃ = 76.3, C₄₄ = 14.4, C₅₅ = 26.3, C₆₆ = 21.7.", "A polycrystal, by Hill's mean: bulk modulus 46.7 GPa, shear modulus 20.7 GPa, Young's modulus 54.1 GPa, Poisson's ratio 0.31."]}, "run_times": {"this_calculation": ["The learned potential PET-OMat, finite-difference Hessian to precondition DFT's relaxation, 7 runs (16 atoms): 10 to 13 s each on 4 vCPUs, summing to 85 s.", "VASP, SCAN relaxation in a fixed cell for the elastic constants, 7 runs (16 atoms, 441 k-points): from 43 min (4 steps) to 4.0 h (17 steps) on 32 vCPUs, summing to 12 h.", "VASP, SCAN single point for the elastic constants (16 atoms, 441 k-points): 32 min on 16 vCPUs (AMD EPYC).", "Together these used 386 vCPU-hours."]}}